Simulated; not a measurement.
{"formula": "Ba3Ti2NbO9", "space_group": "P-3m1", "property": "relaxed structure and formation energy", "method": {"name": "r²SCAN+U (U = 1.4 eV on Ti)", "program": "dft", "known_error": "On oxides and halides with a U in our tests, it missed measured formation enthalpies by 0.03 eV per atom and volumes by 1% on average. Its competing phases and elements may have used one too. Put on one zero, their energies agreed within 0.13 meV per atom in nine of ten, but about one magnetic run in fifty ended in another state."}, "notes": ["A learned potential took the relaxation's first steps, and DFT finished it. No distortion of lower symmetry was looked for, except any that an order of spins or orbitals brings, so the crystal may be unstable against one.", "The hull is built from a list of measured and predicted phases of these elements, in the same method. Most of those were relaxed by a learned potential and then loosely by DFT, which in a few left the potential's cell as it was.", "The energies of the metals with a U, and of O₂, F₂ and Cl₂, each have a shift that is fitted to measured formation enthalpies.", "The states at the Fermi level are averaged over about 0.1 eV.", "A label such as Ba1 counts that element's sites, in the structure's order.", "The formation energy is relative to bcc Ba, Ti's fitted energy, bcc Nb and O₂'s fitted energy.", "Our list of phases has no other structure of this formula, so none was compared.", "r²SCAN+U can choose the wrong magnetic order, or give one to a crystal that really has none."], "caution": "Some of these results are doubtful; see the notes after them.", "values": {"formation_energy_eV_per_atom": -3.356, "energy_above_hull_meV_per_atom": 0, "band_gap_eV": 0.0, "states_at_fermi_level_per_eV_per_atom": 0.17, "unenhanced_sommerfeld_coefficient_mJ_per_K2_per_mol_of_atoms": 0.39, "density_g_per_cm3": 6.27, "volume_Å3_per_atom": 13.15, "magnetic_order": "antiferromagnetic", "kind_of_order_is_decided_in_this_method": false, "net_moment_μB_per_formula_unit": 0.0, "dimensions_of_bonding": 3, "is_polar": false, "nearest_neighbours_Å": {"Ti–O": 1.99, "Nb–O": 2.02, "Ba–O": 2.84}, "neighbours": {"Ba1": "12 O at 2.85 Å [BaO₁₂ cuboctahedron]", "Ba2": "12 O (3 at 2.84, 6 at 2.85 and 3 at 2.87 Å) [BaO₁₂ cuboctahedron]", "Ti": "6 O (3 at 1.99 and 3 at 2.05 Å) [TiO₆ octahedron]", "Nb": "6 O at 2.02 Å [NbO₆ octahedron]", "O1": "2 Ti at 1.99 Å (180° apart) and 4 Ba (2 at 2.84 and 2 at 2.85 Å)", "O2": "1 Nb at 2.02 Å, 1 Ti at 2.05 Å (Nb–O–Ti 179°) and 4 Ba (3 at 2.85 and 1 at 2.87 Å)"}, "shortest_distances_of_other_pairs_Å": {"Ba–Ti": 3.43, "Ba–Nb": 3.5, "Ti–Ti": 3.97}, "lowest_mixture_of_other_formulas": [{"formula": "Ba2TiNbO6", "space_group": "Fm-3m", "share_of_atoms": 0.667, "formation_energy_eV_per_atom": -3.323, "structure_is_from": "Alexandria"}, {"formula": "BaTiO3", "space_group": "R3m", "share_of_atoms": 0.333, "formation_energy_eV_per_atom": -3.412, "structure_is_from": "the Materials Project"}], "energy_above_that_mixture_meV_per_atom": -3}, "structure": {"cell": {"a": 5.707, "c": 6.994}, "sites": [["Ba", "1a", 0, 0, 0], ["Ba", "2d", "1/3", "2/3", 0.3311], ["Ti", "2d", "1/3", "2/3", 0.8412], ["Nb", "1b", 0, 0, 0.5], ["O", "3e", 0.5, 0, 0], ["O", "6i", 0.1666, 0.8334, 0.6668]], "relaxed_in": "r²SCAN+U (U = 1.4 eV on Ti)", "before_relaxation": {"source": "a calculated one from the Alexandria database", "space_group": "P-3m1", "cell": {"a": 5.765, "c": 7.066}, "sites": [["Ba", "1a", 0, 0, 0], ["Ba", "2d", "1/3", "2/3", 0.3307], ["Ti", "2d", "1/3", "2/3", 0.841], ["Nb", "1b", 0, 0, 0.5], ["O", "3e", 0.5, 0, 0], ["O", "6i", 0.1675, 0.8325, 0.668]]}}, "notes_on_the_results": {"notes": ["Through its 12 O, Ba1 shares faces with 6 Ba, 6 Ti and 2 Nb, and corners with 12 Ba. Through its 12 O, Ba2 shares faces with 6 Ba, 5 Ti and 3 Nb, and corners with 12 Ba. Through its 6 O, Ti shares faces with 8 Ba, and corners with 3 Ti (Ti–O–Ti 180°) and 3 Nb. Through its 6 O, Nb shares faces with 8 Ba, and corners with 6 Ti.", "The relaxed crystal is itself among the listed phases, one from Alexandria.", "The magnetic order is undecided, since the lowest states are too close to rank with confidence.", "The Ti ions lie on a symmetry axis and, by a rough count from the net moment, may have their d level partly filled, and no run started from a Jahn–Teller distortion that alternates from ion to ion. So r²SCAN+U could have missed a gap that needs such a distortion, or an order of the orbitals or charges.", "Occupations of the d shells' natural orbitals, out of 1 for each spin, with U = 1.4 eV on Ti: Ti, majority 0.27 × 3, 0.26 × 2 and minority 0.25 × 2, 0.16 × 3.", "The electrons with a U may settle in several states, and this is the lowest that a search found in this cell.", "Its Fermi level lies about 0.4 eV above a gap of about 2.6 eV, with 2 electrons between them for every 30 atoms.", "The crystal comes out as a metal with its U, which suits insulators: a U favours moments, and an order of charges or orbitals that would open a gap can be missed."]}, "run_times": {"relaxation_and_ground_state": ["The learned potential PET-MAD, first guess at the structure, which DFT may not use (15 atoms): 15 s on 4 vCPUs (AMD EPYC).", "r²SCAN+U single point, 8 runs: from 10 s (15 atoms, 144 k-points, light settings) to 29 s (15 atoms, 144 k-points, spin-polarised, light settings) on 4 vCPUs (AMD EPYC), summing to 2.6 min.", "r²SCAN+U single point, 7 runs: from 11 s (30 atoms, 72 k-points, spin-polarised, light settings) to 31 s (30 atoms, 243 k-points, spin-polarised) on 16 vCPUs (AMD EPYC), summing to 1.9 min.", "r²SCAN+U relaxation, 3 runs: from 13 s (15 atoms, 243 k-points, 6 steps) to 39 s (30 atoms, 144 k-points, spin-polarised, 5 steps) on 16 vCPUs (AMD EPYC), summing to 71 s.", "r²SCAN+U single point (30 atoms, 72 k-points, spin-polarised, light settings): 25 s on 16 vCPUs (AMD EPYC).", "r²SCAN+U search for the lowest filling of the orbitals (30 atoms, 9 k-points, spin-polarised, light settings): 66 s on 4 vCPUs (AMD EPYC).", "r²SCAN+U single point with band energies (30 atoms, 243 k-points, bands at 69 k-points, spin-polarised): 42 s on 16 vCPUs (AMD EPYC).", "Together these used 83 vCPU-minutes."]}}